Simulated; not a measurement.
{"formula": "Hg3ReF6", "space_group": "C2/m", "property": "plasma frequency and Fermi velocity", "method": {"name": "r²SCAN+rVV10", "program": "The DFT code and BoltzTraP2 26.3.1", "known_error": "In our tests on 28 metals, its plasma frequencies missed the measured ones by 13% in the median and were mostly too high, most of all in the magnets Fe and FeSn, at 1.7 and 2.6 times the measured."}, "notes": ["BoltzTraP2 interpolated the bands from 982 irreducible k-points. The sums over the Fermi surface are at 300 K, without spin–orbit coupling. The plasma frequency is Drude's, unscreened. All electrons are taken to have one mean free path λ, which isn't calculated. Correlations that make electrons heavier are left out.", "These are the figures of the magnetic order that is given, and can change much with that order.", "The remaining notes are on the crystal's structure and ground state.", "Without a U, r²SCAN+rVV10 can turn an insulating oxide or halide with moments into a metal.", "The magnetic orders were compared without spin–orbit coupling, which is strong on Re, and can change which is lowest.", "r²SCAN+rVV10 can give a metal moments that are too large, or that the real one lacks, and can choose the wrong order."], "caution": "The crystal's structure or ground state is in some doubt; see the notes after the results.", "values": {"plasma_frequency_eV": 4.86, "rms_fermi_velocity_1e5_m_per_s": 9.42, "resistivity_times_mean_free_path_1e-16_ohm_m2": 24.2, "lowest_plasma_frequency_eV": 0.47, "highest_plasma_frequency_eV": 5.96, "resistivity_times_mean_free_path_along_best_axis_1e-16_ohm_m2": 16.2, "resistivity_times_mean_free_path_along_worst_axis_1e-16_ohm_m2": 845, "spin_polarisation_of_current_percent": -44}, "structure": {"cell": {"a": 5.044, "b": 8.775, "c": 7.543, "beta": 102.28}, "sites": [["Hg", "2a", 0, 0, 0], ["Hg", "4g", 0, 0.3319, 0], ["Re", "2d", 0, 0.5, 0.5], ["F", "4i", 0.2604, 0, 0.6679], ["F", "8j", 0.2007, 0.3502, 0.6487]], "relaxed_in": "r²SCAN+rVV10", "starting_structure": "a calculated one, made by putting other elements into a structure from the Materials Project or the Crystallography Open Database and relaxing it with the learned potential PET-OMat"}, "ground_state": {"method": "r²SCAN+rVV10", "program": "dft", "energy_above_hull_meV_per_atom": 0, "magnetic_order": "ferromagnetic", "kind_of_order_is_decided_in_this_method": false}, "notes_on_the_results": {"notes": ["The plasma frequency is 5.96 eV along b, 5.93 along a and 0.47 normal to the ab plane, with a root mean square of 4.86.", "The resistivity times λ is 16.2 × 10⁻¹⁶ Ω m² along b, 16.4 along a and 845 normal to the ab plane, with a harmonic mean of 24.2.", "The mean plasma frequency is 2.56 eV for the majority spin and 4.13 eV for the minority spin, which add in squares. In these sums the two spins have 0.13 and 0.04 states per eV and atom, with root-mean-square velocities of 5.65 and 16.8 × 10⁵ m/s. With one relaxation time, the current's spin polarisation is 44%, in favour of the minority spin.", "The remaining notes are on the crystal's structure and ground state.", "The crystal's relaxation began in space group P-31m with 10 atoms in the primitive cell, and didn't keep that symmetry.", "The magnetic order is undecided, since the lowest states are too close to rank with confidence."]}, "run_times": {"this_property": ["r²SCAN+rVV10 single point with band energies, 6 runs (10 atoms, 540 k-points, spin-polarised): from 37 s (bands at 320 k-points) to 57 s (bands at 371 k-points) on 16 vCPUs (Intel Xeon), summing to 4.8 min.", "BoltzTraP2, band interpolation and Boltzmann transport, 3 runs (10 atoms, 7 bands): from 16 s (371 irreducible k-points) to 23 s (140 irreducible k-points) on 4 vCPUs (AMD EPYC), summing to 59 s.", "Together these used 82 vCPU-minutes."]}}